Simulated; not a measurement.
{"step": "Ni(PF3)4* → Ni(PF3)3* + PF3*", "covered_by": "PF3*, 3 in the cell, or 1.9 a nm²", "face": "NiSi(111)", "about": "Part of a network of reactions for the thermal atomic layer deposition of NiSi on itself. The slab was cut from the crystal at rev-vdW-DF2's lattice (a = 5.156, b = 3.364, c = 5.600 Å), and is 8.2 Å thick, with its lowest 57% of atoms held and Ni and Si outermost. In rev-vdW-DF2 it had the lowest surface energy, by only 1 to 3%, of 39 endings of 9 low-index faces that aren't polar, each in its smallest cell, at chemical potentials midway between those of the film's equilibria with its two neighbouring solids. In rev-vdW-DF2's tests of this slab with Cl, CO and an adatom, a finer k-mesh than the energies' moved an energy of adsorption by up to 0.01 eV (0.8%), a wider cell (where the site was the same) by 0.009 eV (0.7%), and more held layers by 0.03 eV (2.3%), where the percentages are of those energies' mean size.", "method": "Plane-wave PAW DFT in our DFT code. rev-vdW-DF2 made the structures and vibrations, from starts that learned potentials proposed, and r²SCAN+rVV10, optB88-vdW and RPBE are single points on those structures. optB88-vdW is close kin to rev-vdW-DF2, so their agreement shows little. RPBE has no dispersion, so it binds large fragments too weakly, to the slab and to each other. A star marks what is adsorbed. Energies are electronic, with no zero-point energy unless they say so. PET-MAD ran with D3 dispersion. The slab is Ni56Si64, with its lowest 68 atoms held, in a cell of 1.54 nm² by 30 Å, with a dipole correction. Its k-mesh is 2×2 shifted for structures and 3×3 shifted for energies, which are extrapolated from a Gaussian smearing of 0.2 eV. Each energy had a search for lower electronic states. rev-vdW-DF2's also tested for a magnet, and the other methods have spin only where it found one. In a bond or a structure the slab's atoms are marked (s) and the layer's (l), and z is from the slab's highest atom under the layer alone. Atoms count as bonded within 1.22 times the sum of their covalent radii plus 0.1 Å, and hollows of different stacking aren't told apart. Wavenumbers are with the slab held still, so by the reduced mass the stretch of a bond to one of its atoms is too low, by up to about half where that atom is much the lighter. The layer is held still too, so the stretch of a heavy atom's bond to one of its light atoms can be several times too low. The layer's copies are spectators, and whatever the equation names is added to them. Every structure has that same count, which stay whole on the slab but are arranged anew, and its energy is taken against the layer alone, as its own search arranged it, which needn't be the lowest way. What is added can squeeze the spectators into the rest of a small cell, which can cost more than on a wide face at this coverage. Only a metal atom that is added, bare or in a complex, may bond to spectators, and not if one of its ligands is their like. Any other bond to one counts as another species, and so as another step. Whether such a layer would form, or last at a process's temperature, isn't tested here. Each reactant and product is at its lowest found, in a cell of its own with the whole layer. But Ni(PF3)4* was sought by landing the free molecule, so a lower form may lie behind a barrier. A path may pass through such a form, and the values still count from the given one.", "the_layer_alone_in_rev-vdW-DF2": {"copies_by_their_bonds": {"P to 1 Ni": 3}}, "search": "The learned potential PET-MAD began 18 scans and 40 guesses with the bonds half made, tried tops in 96 further arrangements of the spectators, and refined the lowest. A further search put DFT's top on the clean face among the spectators. DFT tried only the lowest few paths, and a lower one may exist. Moves between sites, of the spectators too, are taken to be faster than the step.", "known_errors": ["Against 15 barriers of small molecules on Ru, Rh, Ir and NiAl, derived from measurements (three are those of functionals that match molecular beams, one of them RPBE), the mean absolute error was 0.41 eV (46% of the mean size) in rev-vdW-DF2, 0.50 (55%) in r²SCAN+rVV10, 0.35 (39%) in optB88-vdW and 0.16 (18%) in RPBE. On average rev-vdW-DF2 put the 7 from the gas 0.56 eV (77%) too low, the 5 splittings on the surface 0.29 eV (31%) too low and the 3 recombinations 0.28 eV (22%) too high. In rev-vdW-DF2, 29 differences between them of over 0.2 eV (0.87 on average) were 58% off, and 86% had the right sign. So rev-vdW-DF2 missed our pass mark (0.2 eV and 25%, with differences under 50% off and 85% right in sign). RPBE met it. Trends between faces are barely tested. No measured case had a halogen, a precursor or a large ligand, or was on Mo or a silicide.", "In all 26 whole reactions that were checked against tabulated enthalpies (of metal halides, carbonyls and RuO₄), all four methods put the way from the gaseous precursor to the film too far uphill, by a mean 1.6 to 1.9 eV a molecule (47% to 57% of the mean size). Their spread doesn't show this error, and how it's shared among the steps is unknown.", "That check is of clean faces. Among spectators only two values were checked, water's binding among O on Ru and CO's barrier to burning among O on Rh (with 0.44 of a layer, against the measured 0.5), and the mean absolute error was 0.18 eV (20% of the mean size) in rev-vdW-DF2, 0.33 (37%) in r²SCAN+rVV10, 0.18 (21%) in optB88-vdW and 0.27 (30%) in RPBE. These are too few for a pass.", "A lower arrangement may exist. A fragment that is no step's reactant has seldom had such a start.", "Of 161 random states and tops on covered faces, a search twice as long from another seed found one lower by over 0.1 eV for 29 (18%), by 1.12 eV at most, and only a higher one for 25. It found one for 1 of the 2 that had none.", "In 14 random cases with no spin in the narrower cells, VASP's r²SCAN+rVV10 gave the saddles' heights over their two ends within 0.008 eV of this program's on average (1.0% of their mean size), and 0.04 eV at worst."], "outcome": "The top is a saddle that was converged on DFT's forces, with a negative curvature along its mode. DFT relaxations from its two sides gave the structures before and after it. Those could stop at 0.05 eV/Å, so either may be a shelf and no true minimum.", "top_above_the_reactants_eV": {"covered": {"rev-vdW-DF2": 1.05, "r²SCAN+rVV10": 1.01, "optB88-vdW": 1.03, "RPBE": 2.04, "range": "1.03 eV, 80% of their mean size (0.04 eV without RPBE)"}, "clean": {"rev-vdW-DF2": 0.93, "r²SCAN+rVV10": 0.93, "optB88-vdW": 0.91, "RPBE": 1.56}}, "top_above_the_free_molecule_eV": {"covered": {"rev-vdW-DF2": 0.37, "r²SCAN+rVV10": 0.19, "optB88-vdW": 0.06, "RPBE": 2.38, "range": "2.32 eV, 309% of their mean size (0.31 eV without RPBE)", "signs": "agree"}, "clean": {"rev-vdW-DF2": 0.4, "r²SCAN+rVV10": 0.3, "optB88-vdW": 0.18, "RPBE": 1.81}}, "rise_of_the_top_from_the_clean_face_eV": {"rev-vdW-DF2": -0.02, "r²SCAN+rVV10": -0.11, "optB88-vdW": -0.12, "RPBE": 0.56, "range": "0.68 eV, 336% of their mean size (0.10 eV without RPBE)", "signs": "differ, but only by RPBE's"}, "rates": {"about": "By transition-state theory, at kT/h over the highest in free energy of the top and the two sides, with no tunnelling, diffusion or count of equivalent paths. Where two fragments meet, a constant is per site, and is to be multiplied by both coverages. The adsorbate's atoms vibrate harmonically on a rigid slab, with imaginary modes and those under 50 cm⁻¹ raised to that, which understates the entropy of what is loosely bound. They leave out the layer's own vibrations and the entropy of its arrangements. The products apart have no energy here, so no rise to them is counted.", "°C": [200, 300, 400], "forward": {"rev-vdW-DF2_zero_point_change_to_the_top_eV": -0.04, "rev-vdW-DF2_prefactor_over_the_top_at_300_°C_per_s": "2.2e+11", "log10_rate_constant_per_s": {"rev-vdW-DF2": [0.6, 2.5, 3.8], "r²SCAN+rVV10": [1.0, 2.8, 4.1], "optB88-vdW": [0.8, 2.7, 4.0], "RPBE": [-10.0, -6.3, -3.6], "range": [11.0, 9.1, 7.7], "range_without_RPBE": [0.4, 0.3, 0.3]}}, "from_the_gas": {"about": "Of an ideal gas that is trapped at every collision, and then either leaves or takes this step, on 15 sites a nm². It assumes a free way to where the path begins, which may be a ready hole in the layer, so the real chance may be orders of magnitude lower.", "collisions_per_site_and_s_at_10_Pa": [4000.0, 3600.0, 3300.0], "log10_chance_per_collision_if_the_way_in_is_free": {"rev-vdW-DF2": [-10.0, -9.2, -8.5], "r²SCAN+rVV10": [-8.0, -7.5, -7.1], "optB88-vdW": [-6.7, -6.4, -6.2], "RPBE": [-31.3, -26.8, -23.5], "range": [24.6, 20.4, 17.3], "range_without_RPBE": [3.3, 2.8, 2.3]}}}, "in_rev-vdW-DF2": {"apart": {"Ni(PF3)4*": "it lies clear of the slab"}, "along_the_path": {"before": {"eV_against_the_top_on_the_structures_mesh": -1.05, "parting_Ni1–P11_Å": 2.09, "bonded": "it lies clear of the slab"}, "top": {"eV_against_the_top_on_the_structures_mesh": 0.0, "parting_Ni1–P11_Å": 2.35, "bonded": "P to 1 Si"}, "after": {"eV_against_the_top_on_the_structures_mesh": -1.35, "parting_Ni1–P11_Å": 5.12, "bonded": "Ni to 1 Ni and 1 Si; P to 2 Si"}}, "at_the_top": {"bonds_to_the_slab_Å": {"P11–Si(s)": [2.77]}, "own_bonds_Å": {"Ni1–P3": 2.12, "F2–P3": 1.58, "P3–F4": 1.58, "P3–F5": 1.58, "Ni1–P7": 2.15, "F6–P7": 1.58, "P7–F8": 1.57, "P7–F9": 1.57, "Ni1–P11": 2.35, "F10–P11": 1.63, "P11–F12": 1.61, "P11–F13": 1.64, "Ni1–P15": 2.1, "F14–P15": 1.59, "P15–F16": 1.58, "P15–F17": 1.59}, "bader_charge_e": -0.31, "bader_charges_e": {"Ni1": 0.09, "F2": -0.78, "P3": 2.38, "F4": -0.8, "F5": -0.8, "F6": -0.79, "P7": 2.41, "F8": -0.78, "F9": -0.78, "F10": -0.82, "P11": 2.07, "F12": -0.81, "F13": -0.79, "F14": -0.82, "P15": 2.29, "F16": -0.81, "F17": -0.79}, "work_function_eV": {"the_layer_alone": 5.0, "with_it": 5.15}, "wavenumbers_cm-1": "37i 25 33 37 43 51 55 63 70 72 74 82 86 99 121 127 152 157 167 182 188 196 200 215 258 272 284 293 322 337 348 351 356 364 398 469 472 474 487 631 668 742 770 780 797 805 821 828 833 848 859", "to_the_nearest_spectators_Å": ["F12–F(l) 2.98", "F14–P(l) 3.02", "P7–F(l) 3.23"], "structure_Å": "Ni1 0.00 0.00 2.90; F2 -2.02 -1.02 5.08; P3 -1.82 -0.90 3.52; F4 -3.19 -0.20 3.18; F5 -2.22 -2.38 3.13; F6 1.99 1.65 4.76; P7 1.37 0.21 4.53; F8 2.67 -0.63 4.80; F9 0.70 0.03 5.94; F10 0.49 -3.49 1.81; P11 1.03 -2.02 2.28; F12 2.61 -2.27 2.30; F13 0.89 -2.55 3.83; F14 -1.92 2.49 2.24; P15 -0.53 2.03 2.86; F16 0.39 3.23 2.37; F17 -0.80 2.62 4.31; Si(s) 0.97 -1.39 -0.41; F(l) 5.45 -2.94 2.94; P(l) -2.93 5.33 2.06; F(l) 4.03 0.75 2.77"}}, "notes": ["In RPBE the reactant lies above the free molecule at this structure, so barriers and rates from that state mean little there."], "run_times": ["a search for a fragment's layers with the learned potential PET-MAD (168 atoms): 5,582 s on 16 vCPUs (Intel Xeon).", "anneals by molecular dynamics, and relaxations with a learned potential, and not DFT (132 atoms): 117 s on one shared H100.", "relaxations with a learned potential, and not DFT (132 atoms): 2 s on one shared H100.", "rev-vdW-DF2 relaxation of a slab in our DFT code, 4 runs (132 atoms): 123 to 500 s each on 16 vCPUs (AMD EPYC, Intel Xeon).", "rev-vdW-DF2 single point on a slab in our DFT code, with a search for lower electronic states, 4 runs (132 to 149 atoms): 73 to 1,364 s each on 16 vCPUs (Intel Xeon).", "a search for a fragment's poses with the learned potential PET-MAD (137 atoms): 1,362 s on 16 vCPUs (AMD EPYC).", "a search for a step's saddles with the learned potential PET-MAD, 3 runs (137 to 149 atoms): 3,305 to 4,224 s each on 16 vCPUs (AMD EPYC, Intel Xeon).", "a search for a fragment's poses among spectators with the learned potential PET-MAD (149 atoms): 807 s on 16 vCPUs (AMD EPYC).", "rev-vdW-DF2 search for a saddle and its ends in our DFT code, with the learned potential PET-MAD choosing the steps, 2 runs (149 atoms): 1,260 to 5,412 s each on 16 vCPUs (Intel Xeon).", "r²SCAN+rVV10 single point on a slab in our DFT code, with a search for lower electronic states, 2 runs (132 to 149 atoms): 514 to 749 s each on 16 vCPUs (AMD EPYC, Intel Xeon).", "optB88-vdW single point on a slab in our DFT code, with a search for lower electronic states, 2 runs (132 to 149 atoms): 158 to 173 s each on 16 vCPUs (Intel Xeon).", "RPBE single point on a slab in our DFT code, with a search for lower electronic states, 2 runs (132 to 149 atoms): 56 to 148 s each on 16 vCPUs (AMD EPYC, Intel Xeon).", "rev-vdW-DF2 force constants of an adsorbate by finite differences in our DFT code, 3 runs (149 atoms): 957 to 2,578 s each on 16 vCPUs (AMD EPYC, Intel Xeon)."]}